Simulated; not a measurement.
{"formula": "Os(NH3)4(NO)Cl3", "space_group": "I4mm", "property": "spin–orbit splittings at the band edges", "method": {"name": "r²SCAN with spin–orbit coupling", "program": "dft", "known_error": "In our tests on 11 semiconductors with no atom heavier than tellurium, r²SCAN's split-off energies were typically 5% under the measured ones (in Carrier and Wei, arXiv:cond-mat/0403409), while its gaps are usually too narrow, and its spin splittings have had only one test against measurement (Sakano et al., arXiv:1205.3005)."}, "notes": ["The bands, and so the gap, were made self-consistent with spin–orbit coupling, with no atom moved.", "Coordinates of k are in the reciprocal axes of the conventional cell.", "The remaining notes are on the crystal's structure and ground state.", "In a crystal of molecules, the gap in r²SCAN+rVV10 was typically 35 to 45% narrower than by G₀W₀ in our tests.", "With spin–orbit coupling a gap in r²SCAN+rVV10 is usually too narrow, so it needn't be nearer the real one than the gap without."], "structure": {"cell": {"a": 7.341, "c": 8.322}, "sites": [["Os", "2a", 0, 0, 0.0154], ["O", "2a", 0, 0, 0.3632], ["N", "2a", 0, 0, 0.2233], ["N", "8c", 0.2038, 0.2038, 0.0018], ["H", "8c", 0.2318, 0.2318, 0.8847], ["H", "16e", 0.1621, 0.3218, 0.0566], ["Cl", "2a", 0, 0, 0.7347], ["Cl", "4b", 0, 0.5, 0.2409]], "relaxed_in": "r²SCAN+rVV10", "starting_structure": "a measured one from the Crystallography Open Database"}, "values": {"r²SCAN_gap_without_the_coupling_eV": 2.76, "r²SCAN_gap_with_the_coupling_eV": 2.62, "valence_top_at": "Γ", "conduction_bottom_at": "near k = (0.12, 0.04, 0)", "valence_spin_splitting_meV": 0, "valence_spin_splitting_coefficient_α_eV_Å": "under 0.05", "conduction_spin_splitting_meV": 26, "conduction_spin_splitting_coefficient_α_eV_Å": 0.12}, "ground_state": {"method": "r²SCAN+rVV10", "program": "dft", "energy_above_hull_meV_per_atom": 63, "magnetic_order": "none"}, "notes_on_the_results": {"notes": ["Without the coupling, neither edge is a threefold level that lies clear of the other bands, so no split-off energy is given.", "Spins at the valence edge: the band's two branches lie within 1 meV of each other. Near Γ they have no splitting that is linear in k, or one with a coefficient under 0.05 eV Å. The fit gives about 0.006, which is too small to be resolved here.", "Spins at the conduction edge: the band's two branches lie 26 meV apart. The edge lies 0.113 Å⁻¹ from Γ, where time reversal makes them meet, and 7.3 meV lower than the band there. Near Γ they part by 2αk, with a linear coefficient α of 0.12 eV Å across [0 0 1] and next to nothing along it. The two branches carry next to no spin. What they have is about 2% of a full spin, and its share on one axis, 50%, doesn't count."]}, "run_times": {"this_property": ["r²SCAN single point, 2 runs (22 atoms): 12 s (45 k-points) and 23 s (192 k-points) on 4 vCPUs (Intel Xeon).", "r²SCAN single point with band energies, 2 runs (22 atoms, 45 k-points): 16 s (bands at 14 k-points) and 21 s (bands at 36 k-points) on 4 vCPUs (Intel Xeon).", "r²SCAN+SOC single point with band energies (22 atoms, 45 k-points, with a search for the band edges over many further k-points): 12 s on 16 vCPUs (AMD EPYC).", "Together these used 8.0 vCPU-minutes."]}}